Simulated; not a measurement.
{"formula": "Rb2PbPuBr8", "space_group": "P2/m", "property": "relaxed structure and formation energy", "method": {"name": "r²SCAN+U (U = 1 eV on Pu)", "program": "dft", "known_error": "On 18 oxides and halides of Np and Pu in our tests, each left out of the fit of its elements' energies, it missed measured formation enthalpies by 0.04 eV per atom on average, but, partly against estimated enthalpies, it put some halides 0.05 to 0.27 too low."}, "notes": ["A learned potential took the relaxation's first steps, and DFT finished it. No distortion of lower symmetry was looked for, except any that an order of spins or orbitals brings, so the crystal may be unstable against one.", "The values with spin–orbit coupling rest on a further run, with no atom moved and the spins started along c. All the others leave it out. Without spin–orbit coupling, the formation energy of a compound of Pb or Bi is probably too low.", "The hull is built from a list of measured and predicted phases of these elements, in the same method. Most of those were relaxed by a learned potential and then loosely by DFT, which in a few left the potential's cell as it was.", "The energies of the metals with a U, and of O₂, F₂ and Cl₂, each have a shift that is fitted to measured formation enthalpies.", "The density takes Pu's mass number as 244.", "A label such as Br1 counts that element's sites, in the structure's order.", "The formation energy is relative to bcc Rb, fcc Pb, Pu's fitted energy and solid Br₂.", "Our list of phases has no other structure of this formula, so none was compared.", "The moments on plutonium are the spins alone, without the orbital moment, which opposes the spin and is usually as large or larger. The real moments on plutonium, and their order, may be quite different, or they may vanish. With five 5f electrons plutonium's real moment is about 1 μB at most, and with six it is zero, so a larger spin here doesn't mean a larger real moment.", "Plutonium has no stable isotope, so this crystal is radioactive.", "The formation energy isn't corrected for spin–orbit coupling.", "Without spin–orbit coupling, the gap in r²SCAN+U of a compound of Pb, Bi or Po can be far wider than the real one, as it is in PbTe and Bi₂Te₃.", "r²SCAN+U can choose the wrong magnetic order, or give one to a crystal that really has none."], "caution": "Some of these results are doubtful; see the notes after them.", "structure": {"cell": {"a": 6.848, "b": 9.041, "c": 8.023, "beta": 90.28}, "sites": [["Rb", "2i", 0, 0.2487, 0], ["Pb", "1g", 0.5, 0, 0.5], ["Pu", "1h", 0.5, 0.5, 0.5], ["Br", "2m", 0.2745, 0, 0.1914], ["Br", "2n", 0.2921, 0.5, 0.2067], ["Br", "4o", 0.257, 0.2761, 0.6193]], "relaxed_in": "r²SCAN+U (U = 1 eV on Pu)", "before_relaxation": {"source": "a calculated one from the Alexandria database", "space_group": "P2/m", "cell": {"a": 7.096, "b": 9.21, "c": 7.92, "beta": 91.83}, "sites": [["Rb", "2i", 0, 0.2493, 0], ["Pb", "1g", 0.5, 0, 0.5], ["Pu", "1h", 0.5, 0.5, 0.5], ["Br", "2m", 0.2736, 0, 0.1842], ["Br", "2n", 0.3061, 0.5, 0.1948], ["Br", "4o", 0.2703, 0.2769, 0.6166]]}}, "values": {"formation_energy_eV_per_atom": -1.566, "energy_above_hull_meV_per_atom": 81, "band_gap_eV": 0.51, "gap_is_direct": true, "least_direct_gap_eV": 0.51, "density_g_per_cm3": 4.22, "volume_Å3_per_atom": 41.4, "magnetic_order": "ferromagnetic", "kind_of_order_is_decided_in_this_method": false, "net_moment_μB_per_formula_unit": 4.0, "band_gap_with_spin_orbit_eV": 0.54, "dimensions_of_bonding": 3, "is_polar": false, "nearest_neighbours_Å": {"Pu–Br": 2.74, "Pb–Br": 2.91, "Rb–Br": 3.3}, "neighbours": {"Rb": "6 Br (2 at 3.30, 2 at 3.45 and 2 at 3.54 Å) [RbBr₆ octahedron, angles 80 to 99°]", "Pb": "6 Br (2 at 2.91 and 4 at 3.15 Å) [PbBr₆ octahedron, angles 75 to 105°]", "Pu": "6 Br (2 at 2.74 and 4 at 2.79 Å) [PuBr₆ octahedron]", "Br1": "1 Pb at 2.91 Å and 2 Rb at 3.30 Å", "Br2": "1 Pu at 2.74 Å and 2 Rb at 3.45 Å", "Br3": "1 Pu at 2.79 Å, 1 Pb at 3.15 Å and 1 Rb at 3.54 Å"}, "lowest_mixture_of_other_formulas": [{"formula": "Rb2PuBr6", "space_group": "P4/mnc", "share_of_atoms": 0.75, "formation_energy_eV_per_atom": -1.839, "structure_is_by_analogy": true}, {"formula": "PbBr2", "space_group": "C2/c", "share_of_atoms": 0.25, "formation_energy_eV_per_atom": -1.07, "structure_is_from": "our own calculations"}], "energy_above_that_mixture_meV_per_atom": 81}, "notes_on_the_results": {"notes": ["Another state ties with parallel spins, which are shown by convention.", "The lowest orders that were compared lie within 1 meV per magnetic atom of each other, so in this method the crystal would order only below about 10 K, if at all, unless other pairs of spins couple more strongly.", "Through its 6 Br, Pb shares edges with 2 Pu. Through its 6 Br, Pu shares edges with 2 Pb. That count leaves out Rb.", "The PbBr₂ in the mixture lies 8 meV per atom below a measured form, which is in space group Pnma (COD 9009196).", "The magnetic order is undecided, since the lowest states are too close to rank with confidence.", "Occupations of the f shells' natural orbitals, out of 1 for each spin, with U = 1 eV on Pu: Pu, majority 0.99 × 4, 0.23, 0.22, 0.13 and minority 0.11, 0.09 × 2, 0.03 × 3, 0.00. These 5f orbitals are found without spin–orbit coupling, which would mix them, so the real states are combinations of them.", "The electrons with a U may settle in several states, and this is the lowest that a search found in this cell.", "The band gap is direct, at the zone-boundary point k = (0.5, 0.5, 0). Both edges of the gap belong to the majority spin. The conduction bands are as low at the zone-boundary point k = (0.5, 0, 0), to within 0.01 eV. Here k is in the reciprocal axes of the conventional cell.", "Spin–orbit coupling changes the gap by at most a third, and on average narrows the direct gaps by under a third of the least one, so the bands are taken not to be inverted by it."]}, "run_times": {"relaxation_and_ground_state": ["The learned potential PET-OMat, first guess at the structure, which DFT may not use (12 atoms): 8 s on 4 vCPUs (Intel Xeon).", "r²SCAN+U single point, 8 runs (12 atoms, spin-polarised): from 37 s (12 k-points, light settings) to 2.8 min (24 k-points) on 4 vCPUs (Intel Xeon), summing to 9.9 min.", "r²SCAN+U single point, 8 runs (spin-polarised): from 16 s (24 atoms, 12 k-points, light settings) to 77 s (12 atoms, 96 k-points) on 16 vCPUs (Intel Xeon), summing to 4.5 min.", "r²SCAN+U search for the lowest filling of the orbitals, 2 runs (12 atoms, spin-polarised, light settings): 36 s (8 k-points) and 96 s (6 k-points) on 4 vCPUs (Intel Xeon).", "r²SCAN+U relaxation, 4 runs (spin-polarised): from 1.7 min (12 atoms, 72 k-points, 2 steps) to 6.4 min (12 atoms, 36 k-points, 18 steps) on 16 vCPUs (Intel Xeon), summing to 13 min.", "r²SCAN+U single point with band energies, 4 runs (12 atoms, spin-polarised): from 36 s (24 k-points, bands at 14 k-points) to 2.3 min (80 k-points, bands at 116 k-points) on 16 vCPUs (Intel Xeon), summing to 5.0 min.", "r²SCAN+U+SOC single point with band energies, 2 runs (12 atoms, 24 k-points): 2.1 min (bands at 14 k-points) and 19 min (with a search for the band edges over many further k-points) on 16 vCPUs (Intel Xeon).", "Together these used 12 vCPU-hours."]}}